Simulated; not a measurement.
{"series": "Fluorite oxides with 1 Sr on cation sites and 1 W on cation sites, in a cell of 32 formula units, stress-free", "what_changes": "the host", "about": "These values are gathered from the members' own records, and the series may have further members that aren't given here. A pair of members is compared in the methods that have both. The methods disagree on it if two put it in opposite orders, each by more than any stated margin, and it's otherwise too close to tell if one is within that margin. Signs are counted likewise. A percentage is null where the mean size is within the margin. Agreement between methods doesn't show that they're right.", "quantities": [{"quantity": "the monoclinic (P2₁/c) phase's energy over the polar phase's, in meV per formula unit", "methods_and_checks": ["DFT, from structures that the learned potential PET-MAD proposed. Each semilocal functional has its own relaxations, and any other method is a single point on those of r²SCAN+rVV10. The nearest checks against measurements follow, for r²SCAN+rVV10. The tetragonal phase's energy over the monoclinic's at 0 K, against the heats of that change in hot HfO2 and ZrO2: 28% too high on 2 values (mark 30%); the change is 98% off. This missed our marks. Whether the dopants with which one lab found a high remanent polarisation (Y, La, Sr, Ba, Nd, Sm and Er) favour polar over monoclinic HfO2, at 6.25%, more than those with a low one (Al, Ga, In, Mg, Co and Ni): 42 of 42 pairs go the right way. This met our marks. The order within either group wasn't tested. Which way HfO2's phases move with more Y, Sr, Ba, Mg or Ce, against experiment: 5 of 6 go the right way. This met our marks. The wrong one is Mg's."], "members": [{"member": "Hf0.5Zr0.5O2", "r²SCAN+rVV10": -29.2, "PBEsol": -46.4, "LDA": -35.5, "HSE06": -52.4}, {"member": "HfO2", "r²SCAN+rVV10": -34.6, "r²SCAN": -50.2, "PBEsol": -51.0, "LDA": -40.7, "HSE06": -57.1}, {"member": "ZrO2", "r²SCAN+rVV10": -25.7, "r²SCAN": -39.6, "PBEsol": -43.6, "LDA": -31.7, "HSE06": -49.9}]}, {"quantity": "the tetragonal (P4₂/nmc) phase's energy over the polar phase's, in meV per formula unit", "methods_and_checks": ["DFT, from structures that the learned potential PET-MAD proposed. Each semilocal functional has its own relaxations, and any other method is a single point on those of r²SCAN+rVV10. The nearest checks against measurements follow, for r²SCAN+rVV10. The tetragonal phase's energy over the monoclinic's at 0 K, against the heats of that change in hot HfO2 and ZrO2: 28% too high on 2 values (mark 30%); the change is 98% off. This missed our marks. Whether the dopants with which one lab found a high remanent polarisation (Y, La, Sr, Ba, Nd, Sm and Er) favour polar over monoclinic HfO2, at 6.25%, more than those with a low one (Al, Ga, In, Mg, Co and Ni): 42 of 42 pairs go the right way. This met our marks. The order within either group wasn't tested. Which way HfO2's phases move with more Y, Sr, Ba, Mg or Ce, against experiment: 5 of 6 go the right way. This met our marks. The wrong one is Mg's."], "members": [{"member": "Hf0.5Zr0.5O2", "note": "Its own record lists a doubt. In r²SCAN, the tetragonal phase distorted past our own limits for counting it as that phase.", "r²SCAN+rVV10": 30.8, "PBEsol": 29.9, "LDA": 21.4, "HSE06": 30.2}, {"member": "HfO2", "note": "Its own record lists a doubt. The cell that is listed as tetragonal is so only on average. It has distorted with the cell's own period, and only 50% of the Hf and Zr that could have eight bonds keep them. An undistorted tetragonal phase would lie higher. In r²SCAN, the tetragonal phase distorted past our own limits for counting it as that phase.", "r²SCAN+rVV10": 45.8, "PBEsol": 42.5, "LDA": 37.2, "HSE06": 39.8}, {"member": "ZrO2", "r²SCAN+rVV10": 8.3, "r²SCAN": 9.9, "PBEsol": 10.6, "LDA": -2.5, "HSE06": 11.2}], "agreement": {"margin": 2.0, "all methods": {"on_each_member's_sign": {"agree": 2, "disagree": 1}, "on_each_pair's_order": {"agree": 3, "disagree": 0}}, "PBEsol against r²SCAN+rVV10": {"on_each_member's_sign": {"agree": 3, "disagree": 0}, "on_each_pair's_order": {"agree": 3, "disagree": 0}, "mean_difference": -0.633, "mean_absolute_difference_as_percent_of_the_mean_size": 7.7, "mean_absolute_difference_in_changes_between_members_as_percent_of_their_mean_size": 14.9}, "LDA against r²SCAN+rVV10": {"on_each_member's_sign": {"agree": 2, "disagree": 1}, "on_each_pair's_order": {"agree": 3, "disagree": 0}, "mean_difference": -9.6, "mean_absolute_difference_as_percent_of_the_mean_size": 33.9, "mean_absolute_difference_in_changes_between_members_as_percent_of_their_mean_size": 5.9}, "HSE06 against r²SCAN+rVV10": {"on_each_member's_sign": {"agree": 3, "disagree": 0}, "on_each_pair's_order": {"agree": 3, "disagree": 0}, "mean_difference": -1.23, "mean_absolute_difference_as_percent_of_the_mean_size": 11.2, "mean_absolute_difference_in_changes_between_members_as_percent_of_their_mean_size": 23.7}}}, {"quantity": "the polar phase's gap, in eV", "methods_and_checks": ["DFT, from structures that the learned potential PET-MAD proposed. Each semilocal functional has its own relaxations, and any other method is a single point on those of r²SCAN+rVV10. The gap counts a defect's level. The nearest checks against measurements follow. The HSE06 gap, against a film of Hf0.5Zr0.5O2: 6% too high on 1 value (mark 10%). This met our marks."], "members": [{"member": "Hf0.5Zr0.5O2", "r²SCAN+rVV10": 2.85, "r²SCAN": 2.91, "PBEsol": 2.5, "LDA": 2.45, "HSE06": 3.9}, {"member": "HfO2", "r²SCAN+rVV10": 2.76, "r²SCAN": 2.81, "PBEsol": 2.42, "LDA": 2.37, "HSE06": 3.81}, {"member": "ZrO2", "r²SCAN+rVV10": 2.89, "r²SCAN": 2.94, "PBEsol": 2.53, "LDA": 2.48, "HSE06": 3.93}], "agreement": {"margin": 0.03, "all methods": {"on_each_member's_sign": {"agree": 3, "disagree": 0}, "on_each_pair's_order": {"agree": 2, "disagree": 0, "too_close_to_tell": 1}}, "r²SCAN against r²SCAN+rVV10": {"on_each_member's_sign": {"agree": 3, "disagree": 0}, "on_each_pair's_order": {"agree": 2, "disagree": 0, "too_close_to_tell": 1}, "mean_difference": 0.0533, "mean_absolute_difference_as_percent_of_the_mean_size": 1.9, "mean_absolute_difference_in_changes_between_members_as_percent_of_their_mean_size": 7.7}, "PBEsol against r²SCAN+rVV10": {"on_each_member's_sign": {"agree": 3, "disagree": 0}, "on_each_pair's_order": {"agree": 2, "disagree": 0, "too_close_to_tell": 1}, "mean_difference": -0.35, "mean_absolute_difference_as_percent_of_the_mean_size": 12.4, "mean_absolute_difference_in_changes_between_members_as_percent_of_their_mean_size": 15.4}, "LDA against r²SCAN+rVV10": {"on_each_member's_sign": {"agree": 3, "disagree": 0}, "on_each_pair's_order": {"agree": 2, "disagree": 0, "too_close_to_tell": 1}, "mean_difference": -0.4, "mean_absolute_difference_as_percent_of_the_mean_size": 14.1, "mean_absolute_difference_in_changes_between_members_as_percent_of_their_mean_size": 15.4}, "HSE06 against r²SCAN+rVV10": {"on_each_member's_sign": {"agree": 3, "disagree": 0}, "on_each_pair's_order": {"agree": 2, "disagree": 0, "too_close_to_tell": 1}, "mean_difference": 1.05, "mean_absolute_difference_as_percent_of_the_mean_size": 36.9, "mean_absolute_difference_in_changes_between_members_as_percent_of_their_mean_size": 7.7}}}, {"quantity": "the barrier to uniform reversal by the tetragonal structure, in meV per formula unit", "methods_and_checks": ["DFT, from structures that the learned potential PET-MAD proposed. Each semilocal functional has its own relaxations, and any other method is a single point on those of r²SCAN+rVV10. A barrier is its top over the starting state, so it leaves out the larger climb from any lower structure on the way. Barriers have no measured values. The nearest checks against measurements follow, for r²SCAN+rVV10. The steepest slope of a uniform reversal's energy against its polarisation, on the route where it's least, against the coercive fields along c of (111) HfO2 films with Ce, Y or Zr: 7.7 times as large on 5 values (mark 50%). This missed our marks. Films switch by nuclei and moving walls."], "members": [{"member": "Hf0.5Zr0.5O2", "note": "Its own record lists a doubt. The free path reaches the same state as the route by the tetragonal structure over a lower top whose rows are also in step, so that band's barrier may be only an upper bound. The rest of the free path needn't be uniform, though.", "r²SCAN": 43.5, "PBEsol": 42.6, "LDA": 44.4, "HSE06": 37.3}, {"member": "HfO2", "note": "Its own record lists a doubt. The free path reaches the same state as the route by the tetragonal structure over a lower top whose rows are also in step, so that band's barrier may be only an upper bound. The rest of the free path needn't be uniform, though.", "r²SCAN": 61.5, "PBEsol": 60.1, "LDA": 66.4, "HSE06": 55.1}, {"member": "ZrO2", "r²SCAN+rVV10": 30.4, "r²SCAN": 27.0, "PBEsol": 31.4, "LDA": 29.7, "HSE06": 27.2}]}, {"quantity": "the barrier to uniform reversal across the cation planes, in meV per formula unit", "methods_and_checks": ["DFT, from structures that the learned potential PET-MAD proposed. Each semilocal functional has its own relaxations, and any other method is a single point on those of r²SCAN+rVV10. A barrier is its top over the starting state, so it leaves out the larger climb from any lower structure on the way. Barriers have no measured values. The nearest checks against measurements follow, for r²SCAN+rVV10. The steepest slope of a uniform reversal's energy against its polarisation, on the route where it's least, against the coercive fields along c of (111) HfO2 films with Ce, Y or Zr: 7.7 times as large on 5 values (mark 50%). This missed our marks. Films switch by nuclei and moving walls."], "members": [{"member": "Hf0.5Zr0.5O2", "r²SCAN+rVV10": 141.6, "r²SCAN": 154.4, "PBEsol": 144.0, "LDA": 140.1, "HSE06": 172.9}, {"member": "HfO2", "r²SCAN+rVV10": 158.3, "r²SCAN": 171.1, "PBEsol": 158.7, "LDA": 154.9, "HSE06": 187.1}, {"member": "ZrO2", "r²SCAN+rVV10": 126.0, "r²SCAN": 138.5, "PBEsol": 129.8, "LDA": 126.9, "HSE06": 158.2}], "agreement": {"margin": 2.0, "all methods": {"on_each_member's_sign": {"agree": 3, "disagree": 0}, "on_each_pair's_order": {"agree": 3, "disagree": 0}}, "r²SCAN against r²SCAN+rVV10": {"on_each_member's_sign": {"agree": 3, "disagree": 0}, "on_each_pair's_order": {"agree": 3, "disagree": 0}, "mean_difference": 12.7, "mean_absolute_difference_as_percent_of_the_mean_size": 8.9, "mean_absolute_difference_in_changes_between_members_as_percent_of_their_mean_size": 0.9}, "PBEsol against r²SCAN+rVV10": {"on_each_member's_sign": {"agree": 3, "disagree": 0}, "on_each_pair's_order": {"agree": 3, "disagree": 0}, "mean_difference": 2.2, "mean_absolute_difference_as_percent_of_the_mean_size": 1.5, "mean_absolute_difference_in_changes_between_members_as_percent_of_their_mean_size": 10.5}, "LDA against r²SCAN+rVV10": {"on_each_member's_sign": {"agree": 3, "disagree": 0}, "on_each_pair's_order": {"agree": 3, "disagree": 0}, "mean_difference": -1.33, "mean_absolute_difference_as_percent_of_the_mean_size": 1.4, "mean_absolute_difference_in_changes_between_members_as_percent_of_their_mean_size": 13.3}, "HSE06 against r²SCAN+rVV10": {"on_each_member's_sign": {"agree": 3, "disagree": 0}, "on_each_pair's_order": {"agree": 3, "disagree": 0}, "mean_difference": 30.8, "mean_absolute_difference_as_percent_of_the_mean_size": 21.7, "mean_absolute_difference_in_changes_between_members_as_percent_of_their_mean_size": 10.5}}}, {"quantity": "the barrier on the lowest free path found, in meV per formula unit", "methods_and_checks": ["DFT, from structures that the learned potential PET-MAD proposed. Each semilocal functional has its own relaxations, and any other method is a single point on those of r²SCAN+rVV10. A barrier is its top over the starting state, so it leaves out the larger climb from any lower structure on the way. On a free path the rows of atoms needn't reverse in step, so its barrier depends on the cell's size. The main method is r²SCAN+rVV10. The other methods have only the saddle that is highest in the main one. Barriers have no measured values. The nearest checks against measurements follow, for r²SCAN+rVV10. The steepest slope of a uniform reversal's energy against its polarisation, on the route where it's least, against the coercive fields along c of (111) HfO2 films with Ce, Y or Zr: 7.7 times as large on 5 values (mark 50%). This missed our marks. Films switch by nuclei and moving walls."], "members": [{"member": "Hf0.5Zr0.5O2", "note": "Its rows are in step at its top. Its own record lists a doubt. In LDA no saddle was found near the free path's top, so it has no value there.", "r²SCAN+rVV10": 31.1, "r²SCAN": 32.1, "PBEsol": 30.5, "HSE06": 30.1}, {"member": "HfO2", "note": "Its rows are in step at its top. Its own record lists a doubt. In LDA no saddle was found near the free path's top, so it has no value there.", "r²SCAN+rVV10": 50.0, "r²SCAN": 48.2, "PBEsol": 47.2}, {"member": "ZrO2", "note": "Its own record lists a doubt. On the free path HSE06 has only a point at the r²SCAN+rVV10 top, and is much lower there. Its own top may lie elsewhere on that path and be higher.", "r²SCAN+rVV10": 16.6, "r²SCAN": 13.0, "PBEsol": 17.8, "LDA": 17.4, "HSE06": 11.5}]}, {"quantity": "the polarisation that reverses by the tetragonal structure, in μC/cm²", "methods_and_checks": ["DFT, from structures that the learned potential PET-MAD proposed. Each semilocal functional has its own relaxations, and any other method is a single point on those of r²SCAN+rVV10. The nearest checks against measurements follow, for r²SCAN+rVV10. The polarisation by the tetragonal route, against spontaneous ones inferred from Y-doped HfO2 films: 12% off on 3 values (mark 20%). This met our marks. That polarisation, against √3 times the remanent one of (111) HfO2 films with Ce, Y or Zr: 2.1 times as large on 5 values (mark 20%); the changes are 46% off; 2 of 2 go the right way. This missed our marks. A remanent value counts only the part of a film that is polar and switches."], "members": [{"member": "Hf0.5Zr0.5O2", "r²SCAN+rVV10": 52.6, "r²SCAN": 49.9, "PBEsol": 53.1, "LDA": 55.8}, {"member": "HfO2", "r²SCAN+rVV10": 53.0, "r²SCAN": 50.5, "PBEsol": 53.2, "LDA": 56.1}, {"member": "ZrO2", "r²SCAN+rVV10": 52.4, "r²SCAN": 49.4, "PBEsol": 53.1, "LDA": 55.6}], "agreement": {"margin": 0.3, "all methods": {"on_each_member's_sign": {"agree": 3, "disagree": 0}, "on_each_pair's_order": {"agree": 0, "disagree": 0, "too_close_to_tell": 3}}, "r²SCAN against r²SCAN+rVV10": {"on_each_member's_sign": {"agree": 3, "disagree": 0}, "on_each_pair's_order": {"agree": 2, "disagree": 0, "too_close_to_tell": 1}, "mean_difference": -2.73, "mean_absolute_difference_as_percent_of_the_mean_size": 5.2, "mean_absolute_difference_in_changes_between_members_as_percent_of_their_mean_size": 83.3}, "PBEsol against r²SCAN+rVV10": {"on_each_member's_sign": {"agree": 3, "disagree": 0}, "on_each_pair's_order": {"agree": 0, "disagree": 0, "too_close_to_tell": 3}, "mean_difference": 0.467, "mean_absolute_difference_as_percent_of_the_mean_size": 0.9, "mean_absolute_difference_in_changes_between_members_as_percent_of_their_mean_size": 83.3}, "LDA against r²SCAN+rVV10": {"on_each_member's_sign": {"agree": 3, "disagree": 0}, "on_each_pair's_order": {"agree": 1, "disagree": 0, "too_close_to_tell": 2}, "mean_difference": 3.17, "mean_absolute_difference_as_percent_of_the_mean_size": 6.0, "mean_absolute_difference_in_changes_between_members_as_percent_of_their_mean_size": 16.7}}}, {"quantity": "the polarisation that reverses across the cation planes, in μC/cm²", "methods_and_checks": ["DFT, from structures that the learned potential PET-MAD proposed. Each semilocal functional has its own relaxations, and any other method is a single point on those of r²SCAN+rVV10. The nearest checks against measurements follow, for r²SCAN+rVV10. The polarisation by the tetragonal route, against spontaneous ones inferred from Y-doped HfO2 films: 12% off on 3 values (mark 20%). This met our marks. That polarisation, against √3 times the remanent one of (111) HfO2 films with Ce, Y or Zr: 2.1 times as large on 5 values (mark 20%); the changes are 46% off; 2 of 2 go the right way. This missed our marks. A remanent value counts only the part of a film that is polar and switches."], "members": [{"member": "Hf0.5Zr0.5O2", "r²SCAN+rVV10": 67.7, "r²SCAN": 69.7, "PBEsol": 67.6, "LDA": 67.0}, {"member": "HfO2", "r²SCAN+rVV10": 68.3, "r²SCAN": 70.0, "PBEsol": 68.2, "LDA": 67.5}, {"member": "ZrO2", "r²SCAN+rVV10": 67.1, "r²SCAN": 69.5, "PBEsol": 67.0, "LDA": 66.5}], "agreement": {"margin": 0.3, "all methods": {"on_each_member's_sign": {"agree": 3, "disagree": 0}, "on_each_pair's_order": {"agree": 1, "disagree": 0, "too_close_to_tell": 2}}, "r²SCAN against r²SCAN+rVV10": {"on_each_member's_sign": {"agree": 3, "disagree": 0}, "on_each_pair's_order": {"agree": 1, "disagree": 0, "too_close_to_tell": 2}, "mean_difference": 2.03, "mean_absolute_difference_as_percent_of_the_mean_size": 3.0, "mean_absolute_difference_in_changes_between_members_as_percent_of_their_mean_size": 58.3}, "PBEsol against r²SCAN+rVV10": {"on_each_member's_sign": {"agree": 3, "disagree": 0}, "on_each_pair's_order": {"agree": 3, "disagree": 0}, "mean_difference": -0.1, "mean_absolute_difference_as_percent_of_the_mean_size": 0.1, "mean_absolute_difference_in_changes_between_members_as_percent_of_their_mean_size": 0.0}, "LDA against r²SCAN+rVV10": {"on_each_member's_sign": {"agree": 3, "disagree": 0}, "on_each_pair's_order": {"agree": 3, "disagree": 0}, "mean_difference": -0.7, "mean_absolute_difference_as_percent_of_the_mean_size": 1.0, "mean_absolute_difference_in_changes_between_members_as_percent_of_their_mean_size": 16.7}}}]}